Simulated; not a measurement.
{"formula": "Ag3SnTe3", "space_group": "R-3", "property": "plasma frequency and Fermi velocity", "method": {"name": "r²SCAN+rVV10", "program": "The DFT code and BoltzTraP2 26.3.1", "known_error": "In our tests on 28 metals, its plasma frequencies missed the measured ones by 13% in the median and were mostly too high, most of all in the magnets Fe and FeSn, at 1.7 and 2.6 times the measured."}, "notes": ["BoltzTraP2 interpolated the bands from 270 irreducible k-points. The sums over the Fermi surface are at 300 K, without spin–orbit coupling. The plasma frequency is Drude's, unscreened. All electrons are taken to have one mean free path λ, which isn't calculated. Correlations that make electrons heavier are left out.", "The remaining notes are on the crystal's structure and ground state.", "r²SCAN+rVV10 puts Cu's and Ag's filled d levels too high, so such a compound's gap is typically 0.6 to 1.1 eV too narrow, and can close."], "structure": {"cell": {"a": 7.584, "c": 22.692}, "sites": [["Ag", "18f", 0.0074, 0.3622, 0.3652], ["Sn", "6c", 0, 0, 0.167], ["Te", "18f", 0.0015, 0.6811, 0.4265]], "relaxed_in": "r²SCAN+rVV10", "starting_structure": "a calculated one from the Alexandria database"}, "values": {"plasma_frequency_eV": 2.2, "rms_fermi_velocity_1e5_m_per_s": 4.59, "resistivity_times_mean_free_path_1e-16_ohm_m2": 50.0, "lowest_plasma_frequency_eV": 1.54, "highest_plasma_frequency_eV": 2.46, "resistivity_times_mean_free_path_along_best_axis_1e-16_ohm_m2": 41.6, "resistivity_times_mean_free_path_along_worst_axis_1e-16_ohm_m2": 84.6}, "ground_state": {"method": "r²SCAN+rVV10", "program": "dft", "energy_above_hull_meV_per_atom": 45, "magnetic_order": "none"}, "notes_on_the_results": {"notes": ["The plasma frequency is 2.46 eV in the ab plane and 1.54 along c, with a root mean square of 2.20. On their own k-mesh, these sums have 0.24 states per eV and atom at the Fermi level.", "The resistivity times λ is 41.6 × 10⁻¹⁶ Ω m² in the ab plane and 84.6 along c, with a harmonic mean of 50.0."]}, "run_times": {"this_property": ["r²SCAN+rVV10 single point with band energies, 5 runs (14 atoms, 128 k-points): from 10 s (bands at 36 k-points) to 71 s (bands at 320 k-points) on 16 vCPUs, summing to 3.1 min.", "BoltzTraP2, band interpolation and Boltzmann transport, 3 runs (14 atoms, 7 bands): from 2 s (36 irreducible k-points) to 3 s (270 irreducible k-points) on 4 vCPUs (AMD EPYC), summing to 7 s.", "Together these used 51 vCPU-minutes."]}}